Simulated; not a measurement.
{"formula": "Hf4Ni2SbAs", "space_group": "Pm", "property": "electric field gradients and quadrupole couplings", "method": {"name": "r²SCAN", "program": "our DFT code", "known_error": "In our tests on 74 crystals, 83 quadrupole couplings of various elements lay typically 10% from the measured ones, and within 25% four times in five, though small ones can be far off."}, "notes": ["The gradients are for atoms at rest. Vzz is the tensor's principal value of largest size. A coupling is the size of eQVzz/h, for the isotope's tabulated quadrupole moment Q (Stone, IAEA, INDC(NDS)-0833, 2021). A site's number counts its element's sites in the structure's order.", "Spin–orbit coupling is left out, which can move the gradients at and beside Hf and Sb. In our tests it moved some heavy elements' by next to nothing, and Bi's in Bi₂Se₃ by over half."], "caution": "Some of these results are doubtful; see the notes after them.", "structure": {"cell": {"a": 5.391, "b": 3.703, "c": 7.675, "beta": 109.02}, "sites": [["Hf", "1a", 0, 0, 0], ["Hf", "1a", 0.4737, 0, 0.4988], ["Hf", "1b", 0.0845, 0.5, 0.6694], ["Hf", "1b", 0.5192, 0.5, 0.1219], ["Ni", "1a", 0.4153, 0, 0.8658], ["Ni", "1b", 0.1553, 0.5, 0.2725], ["Sb", "1a", 0.9019, 0, 0.3613], ["As", "1b", 0.6442, 0.5, 0.7803]], "relaxed_in": "r²SCAN", "starting_structure": "a calculated one from the Open Quantum Materials Database"}, "values": {"sites": {"Hf1": {"Vzz_1e21_V_per_m2": 8.02, "asymmetry": 0.64, "isotope": "177Hf", "quadrupole_coupling_size_MHz": 653, "highest_NQR_line_MHz": 134}, "Hf2": {"Vzz_1e21_V_per_m2": 4.17, "asymmetry": 0.43, "isotope": "177Hf", "quadrupole_coupling_size_MHz": 340, "highest_NQR_line_MHz": 71.4}, "Hf3": {"Vzz_1e21_V_per_m2": 7.81, "asymmetry": 0.86, "isotope": "177Hf", "quadrupole_coupling_size_MHz": 636, "highest_NQR_line_MHz": 126}, "Hf4": {"Vzz_1e21_V_per_m2": -8.03, "asymmetry": 0.66, "isotope": "177Hf", "quadrupole_coupling_size_MHz": 654, "highest_NQR_line_MHz": 134}, "Ni1": {"Vzz_1e21_V_per_m2": -3.92, "asymmetry": 0.46, "isotope": "61Ni", "quadrupole_coupling_size_MHz": 15.3, "highest_NQR_line_MHz": 7.94}, "Ni2": {"Vzz_1e21_V_per_m2": -4.94, "asymmetry": 0.31, "isotope": "61Ni", "quadrupole_coupling_size_MHz": 19.3, "highest_NQR_line_MHz": 9.83}, "Sb": {"Vzz_1e21_V_per_m2": 2.14, "asymmetry": 0.07, "isotope": "121Sb", "quadrupole_coupling_size_MHz": 28.1, "highest_NQR_line_MHz": 8.42}, "As": {"Vzz_1e21_V_per_m2": 2.26, "asymmetry": 0.84, "Vzz_axis": "at 50° to its shortest bond (to Ni)", "isotope": "75As", "quadrupole_coupling_size_MHz": 17.0, "highest_NQR_line_MHz": 9.45}}}, "ground_state": {"method": "r²SCAN", "program": "our DFT code", "energy_above_hull_meV_per_atom": 31, "magnetic_order": "none"}, "notes_on_the_results": {"notes": ["By Löwdin's projections, As's p orbital along the axis of Vzz holds 1.29 electrons, and the two across it 1.31 each on average. These counts move charge from anions to cations, so they compare only between sites with like neighbours, and to about 0.03 electron. In our tests an imbalance of under 0.2 electron followed the gradient poorly.", "The gradient at Ni1 and Ni2 is less sure than the known error says. In our repeats of gradients over 0.3 × 10²¹ V/m² that passed our other checks, our DFT code's and VASP's sizes differed by over a quarter at 17 of 48 sites of Ni and 12 of 44 of Ir, against 4% of all others.", "At Hf1, Hf2, Hf3, Hf4, Ni1, Ni2 and Sb, a coarser mesh of k-points may change the gradient by up to a quarter, or by 0.04 × 10²¹ V/m² where it is small.", "Where the asymmetry is near 1, Vzz's sign and axis say little."]}, "run_times": {"this_property": ["Our DFT code, r²SCAN single point with electric field gradients, 2 runs (8 atoms): 69 s (1,260 k-points) and 2.2 min (2,574 k-points) on 16 vCPUs (AMD EPYC).", "Our DFT code, r²SCAN single point (8 atoms, 630 k-points): 45 s on 16 vCPUs (AMD EPYC).", "Together these used 65 vCPU-minutes."]}}